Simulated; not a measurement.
{"formula": "PbO", "space_group": "Aem2", "property": "large polarons", "method": {"name": "r²SCAN+rVV10, by Fröhlich's model and Feynman's solution of it, from the band masses, the Born charges and the vibrations at Γ, with the response to a field in r²SCAN", "program": "dft", "known_error": "In our tests on six simple semiconductors and halides, the electrons' coupling lay within 20% of the value that follows from measurements in five (listed by Devreese, arXiv:cond-mat/0004497) and was half of it in CuCl (whose measured phonon we took from memory), and holes, edges of d or f bands and compounds of Pb, Bi or Po weren't tested."}, "notes": ["Spin–orbit coupling is left out. Where an edge is made of the levels of Pb, other than s levels, it can change that carrier's mass severalfold, and the other values change with the mass.", "Masses are in electron masses, at the polar phonons' energy from each band edge, and α is the Fröhlich coupling. The model leaves out short-range forces, which can trap a carrier whatever its α.", "Here k is in the reciprocal vectors of the cell that is given.", "The remaining notes are on the crystal's structure and ground state.", "The gap in r²SCAN+rVV10 is typically 20 to 30% too narrow, by our tests.", "With spin–orbit coupling a gap in r²SCAN+rVV10 is usually too narrow, so it needn't be nearer the real one than the gap without."], "caution": "Some of these results are doubtful; see the notes after them.", "values": {"electron_frohlich_coupling": 1.58, "electron_polaron_binding_meV": 58, "electron_polaron_mass_m_e": 0.41, "hole_frohlich_coupling": 3.68, "hole_polaron_binding_meV": 144, "hole_polaron_mass_m_e": 4.3, "mean_longitudinal_polar_phonon_meV": 37}, "structure": {"cell": {"a": 6.057, "b": 4.871, "c": 5.07}, "sites": [["Pb", "4c", 0.229, 0.25, 0], ["O", "4c", 0.1344, 0.25, 0.444]], "relaxed_in": "r²SCAN+rVV10", "starting_structure": "a calculated one from the Open Quantum Materials Database"}, "ground_state": {"method": "r²SCAN+rVV10", "program": "dft", "energy_above_hull_meV_per_atom": 36, "magnetic_order": "none"}, "notes_on_the_results": {"notes": ["ε∞ is 6.74 and ε₀ is too large to be sure of, and 1/ε∞ − 1/ε₀, as a mean over directions, is 0.138. The longitudinal polar modes that screen most lie between 14 and 63 meV. One mean stands for them only roughly.", "Electrons, at a point near k = (0.5, 0.39, 0.39): the conductivity mass is 0.30, and α uses ⟨√m⟩² = 0.32. Summed over the polar modes, α is 1.58, and with a mean phonon of 36 meV the length √(ħ/2mω) is 18.2 Å. The polaron is bound by 58.2 meV, and its mass is 0.41.", "Holes, at Γ: the conductivity mass is 1.7, and α uses ⟨√m⟩² = 1.8. Summed over the polar modes, α is 3.68, and with a mean phonon of 37 meV the length √(ħ/2mω) is 7.6 Å. The polaron is bound by 144 meV, and its mass is 4.3.", "In this method a strain lowers the structure's energy, so it is mechanically unstable, and these values are for it undistorted.", "The remaining notes are on the crystal's structure and ground state.", "The crystal lies 36 meV per atom above another structure of this formula, a measured one (COD 9012701) in space group P4/nmm."]}, "run_times": {"this_property": ["r²SCAN+rVV10 finite-difference Γ-point phonons with their ground state (4 atoms, 192 k-points): 26 s on 16 vCPUs (Intel Xeon).", "r²SCAN DFPT permittivity and Born charges with their ground state (4 atoms, 192 k-points, further k-points of its own for the field's response): 45 s on 4 vCPUs (Intel Xeon).", "r²SCAN+rVV10 single point with band energies, 5 runs (4 atoms, 128 k-points): from 7 s (bands at 1 k-point) to 10 s (bands at 204 k-points) on 4 vCPUs (Intel Xeon), summing to 40 s.", "Together these used 13 vCPU-minutes."]}}